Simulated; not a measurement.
{"formula": "Na2Ni3Cl8", "space_group": "R-3m", "property": "electric field gradients and quadrupole couplings", "method": {"name": "r²SCAN+U (U = 2.4 eV on Ni)", "program": "our DFT code", "known_error": "In our tests on 74 crystals, none a known magnet or with a U, 83 quadrupole couplings lay typically 10% from the measured ones, but small ones can be far off, and in four salts with nearly degenerate d orbitals Fe's Mössbauer splittings were mostly 1.6 to 3 times too large."}, "notes": ["The gradients are for atoms at rest. Vzz is the tensor's principal value of largest size. A coupling is the size of eQVzz/h, for the isotope's tabulated quadrupole moment Q (Stone, IAEA, INDC(NDS)-0833, 2021). A site's number counts its element's sites in the structure's order.", "The gradient at Ni is less sure than the known error says. In our repeats of gradients over 0.3 × 10²¹ V/m² that passed our other checks, our DFT code's and VASP's sizes differed by over a quarter at 17 of 48 sites of Ni and 12 of 44 of Ir, against 4% of all others.", "The gradients are those of the magnetic state, whose order, uneven filling of the orbitals or slight distortion can give a site a gradient or an asymmetry that the structure's symmetry forbids. Where it makes a site's atoms differ, the largest is given. An NQR line leaves out the hyperfine field of that order, which would split it.", "The remaining notes are on the crystal's structure and ground state.", "In our tests on five chlorides and bromides, the gap in r²SCAN with a U was up to 1.5 eV too narrow.", "r²SCAN+U can choose the wrong magnetic order, or give one to a crystal that really has none."], "caution": "The crystal's structure or ground state is in some doubt; see the notes after the results.", "values": {"sites": {"Na": {"Vzz_1e21_V_per_m2": -0.72, "asymmetry": 0.0, "isotope": "23Na", "quadrupole_coupling_size_MHz": 1.81, "highest_NQR_line_MHz": 0.904}, "Ni": {"Vzz_1e21_V_per_m2": 1.46, "asymmetry": 0.07, "isotope": "61Ni", "quadrupole_coupling_size_MHz": 5.72, "highest_NQR_line_MHz": 2.86}, "Cl1": {"Vzz_1e21_V_per_m2": -3.7, "asymmetry": 0.0, "Vzz_axis": "along c", "isotope": "35Cl", "quadrupole_coupling_size_MHz": 7.3, "highest_NQR_line_MHz": 3.65}, "Cl2": {"Vzz_1e21_V_per_m2": -9.59, "asymmetry": 0.25, "Vzz_axis": "at 88° to its shortest bond (to Ni)", "isotope": "35Cl", "quadrupole_coupling_size_MHz": 18.9, "highest_NQR_line_MHz": 9.56}}}, "structure": {"cell": {"a": 7.116, "c": 19.34}, "sites": [["Na", "6c", 0, 0, 0.3402], ["Ni", "9d", 0.5, 0, 0.5], ["Cl", "6c", 0, 0, 0.0981], ["Cl", "18h", 0.1587, 0.8413, 0.2362]], "relaxed_in": "r²SCAN+U (U = 2.4 eV on Ni)", "starting_structure": "a calculated one, made by putting other elements into a structure from the Materials Project or the Crystallography Open Database and relaxing it with the learned potential PET-OMat"}, "ground_state": {"method": "r²SCAN+U", "program": "our DFT code", "energy_above_hull_meV_per_atom": 20, "magnetic_order": "antiferromagnetic", "kind_of_order_is_decided_in_this_method": false}, "notes_on_the_results": {"notes": ["By Löwdin's projections, Cl1's p orbital along the axis of Vzz holds 1.89 electrons, and the two across it 1.84 each on average; Cl2's p orbital along the axis of Vzz holds 1.96 electrons, and the two across it 1.84 each on average. These counts move charge from anions to cations, so they compare only between sites with like neighbours, and to about 0.03 electron. In our tests an imbalance of under 0.2 electron followed the gradient poorly.", "The remaining notes are on the crystal's structure and ground state.", "The magnetic order is undecided, since the lowest states are too close to rank with confidence.", "The gap depends on the order: in r²SCAN+U and on the same k-points, another state, with a net moment of 6.0 μB per formula unit, has a gap that is 0.08 eV narrower."]}, "run_times": {"this_property": ["Our DFT code, r²SCAN+U single point with electric field gradients (26 atoms, 81 k-points, spin-polarised): 27 s on 16 vCPUs (Intel Xeon).", "Our DFT code, r²SCAN+U single point (26 atoms, 81 k-points, spin-polarised): 30 s on 16 vCPUs (Intel Xeon).", "Together these used 15 vCPU-minutes."]}}